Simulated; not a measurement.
{"material": "amorphous As₁₆P₅Se₇₉", "nominal_atomic_percent": {"As": 16.0, "P": 5.0, "Se": 79.0}, "how_its_cells_were_made": "A learned potential (a NEP) cooled 6 melts of about 100 atoms (starting temperature 1200 K) at 0.7 K/ps, under 0.3 GPa, and another, PET-MAD, annealed them. VASP, in r²SCAN+rVV10 without spin, then relaxed each glass's atoms and volume at 0 K. The melts were cooled under a load, which was chosen to bring six trial glasses near their measured densities. So fast a quench leaves more disorder than a real glass has, and the composition may really crystallise or unmix.", "cell": "Number 6 of 6. One cell's values scatter about the glass's.", "atoms_in_the_cell": {"As": 15, "P": 5, "Se": 77}, "structure": {"method": "A learned potential's quench, last relaxed in r²SCAN+rVV10 by our DFT code.", "cubic_cell_side_angstrom": 14.266, "positions_angstrom": {"As": [[3.18, 8.26, 4.94], [8.93, 5.07, 4.46], [0.19, 6.34, 8.59], [7.29, 7.84, 5.86], [11.07, 8.92, 1.82], [11.05, 11.93, 10.06], [6.07, 1.74, 10.53], [2.82, 1.34, 4.14], [5.66, 4.17, 1.34], [13.66, 2.18, 2.25], [2.33, 3.96, 1.26], [10.94, 5.25, 11.8], [10.07, 1.84, 7.54], [13.61, 5.83, 13.84], [6.57, 8.61, 9.31]], "P": [[3.98, 10.14, 10.74], [7.39, 11.19, 5.36], [7.4, 4.51, 12.45], [7.31, 13.53, 14.17], [11.62, 8.5, 9.65]], "Se": [[5.79, 10.9, 9.51], [12.57, 11.53, 3.35], [8.95, 12.16, 4.0], [4.8, 8.0, 10.89], [4.08, 1.09, 11.81], [13.65, 13.63, 10.9], [4.45, 7.3, 1.71], [6.14, 13.22, 1.83], [9.94, 3.15, 10.92], [13.56, 1.11, 6.56], [8.98, 6.05, 13.01], [9.14, 13.38, 9.62], [10.79, 6.39, 9.66], [8.97, 9.41, 13.34], [11.99, 11.83, 7.84], [2.59, 11.58, 4.85], [7.06, 5.21, 10.27], [7.8, 14.09, 3.3], [8.3, 10.52, 7.18], [0.59, 2.58, 0.24], [7.65, 2.8, 1.19], [2.41, 7.78, 2.66], [9.79, 9.79, 10.11], [6.66, 5.96, 4.41], [12.02, 7.64, 13.19], [1.33, 11.78, 13.52], [1.48, 11.6, 8.64], [1.37, 9.71, 5.56], [1.05, 0.77, 9.94], [2.96, 13.78, 10.53], [10.72, 2.57, 0.18], [5.09, 9.41, 0.55], [4.19, 11.59, 6.67], [7.3, 1.47, 13.53], [13.34, 5.06, 6.89], [12.78, 6.92, 5.62], [5.47, 7.61, 7.4], [0.11, 4.64, 10.35], [14.17, 10.17, 0.2], [11.28, 9.68, 4.12], [9.45, 13.77, 7.33], [1.37, 6.87, 13.14], [2.52, 5.92, 7.95], [9.53, 5.47, 6.75], [6.49, 9.49, 4.22], [1.05, 2.51, 6.9], [6.63, 12.51, 12.47], [4.11, 2.48, 0.68], [14.05, 13.59, 13.17], [10.55, 7.53, 6.34], [13.08, 8.74, 11.39], [5.95, 0.42, 8.56], [5.75, 5.59, 13.61], [4.76, 3.04, 6.24], [11.89, 0.86, 1.2], [11.19, 6.51, 2.04], [3.97, 1.28, 7.56], [5.79, 12.86, 5.53], [5.14, 2.03, 4.11], [0.25, 14.2, 2.98], [1.8, 3.46, 3.57], [10.56, 2.0, 5.17], [5.16, 3.88, 9.83], [10.13, 11.54, 13.13], [9.44, 12.85, 0.6], [8.34, 2.76, 4.84], [0.21, 10.39, 2.52], [1.98, 5.09, 11.67], [3.59, 10.94, 1.12], [13.65, 10.33, 8.62], [8.7, 9.19, 1.38], [13.53, 6.36, 1.97], [12.28, 1.72, 8.47], [2.33, 6.1, 5.63], [2.44, 0.04, 2.15], [2.56, 9.54, 9.04], [11.46, 1.95, 12.22]]}}, "density": {"method": "The volume that VASP's r²SCAN+rVV10 gave after the learned potential's quench.", "known_error": "It was about 4% under the measured density in 32 chalcogenide glasses and films.", "g_per_cm3": 4.21}, "thermal_conductivity": {"method": "Calculated by the harmonic theory of Allen and Feldman, in r²SCAN+rVV10 without spin, by our plane-wave PAW DFT code. That relaxed the cell's atoms again at its volume, to 0.003 eV/Å, and found its force constants by perturbation theory, at 300 eV and Γ. They were interpolated to 4×4×4 wavevectors. The long-ranged forces of the Born charges are left out in this cell, where the filled and empty levels at that k-point, which may be a defect's, lie within 0.5 eV, and the levels there are smeared by 0.05 eV. A mode's diffusivity sums its couplings to the others by the heat flux, and we gave that sum's delta function a Gaussian's standard deviation of 0.37 meV, which is four spacings of the lower half of the modes. The modes have Bose–Einstein statistics, and the structure is frozen at every temperature. Anharmonicity, the long free paths of sound waves, any electrons' heat and a film's interfaces are left out.", "known_error": "It usually reads low, and it failed its check on changes. For about 35 chalcogenide glasses and films at room temperature, it gave a median of about 0.75 of the measured value, and 0.6 to 1.15 for eight in ten. Most bulk selenides read about 0.7, as did Ge₂Sb₂Te₅, the best-measured film, while one laboratory's films and two Te-rich glasses mostly read high. It followed the changes among bulk Ge–Ga–Se glasses, but among like tellurides it did worse than assuming none. Other temperatures are unchecked, and many such glasses soften or crystallise below 600 K.", "at_300_k_w_per_m_k": 0.127, "along_x_y_and_z_at_300_k_w_per_m_k": [0.13, 0.122, 0.128], "by_temperature_w_per_m_k": {"100 K": 0.118, "150 K": 0.123, "200 K": 0.125, "250 K": 0.126, "300 K": 0.127, "400 K": 0.127, "500 K": 0.127, "600 K": 0.128}}, "run_times": ["r²SCAN+rVV10 relaxation, perturbation theory and Allen–Feldman sums in our DFT code (97 atoms): 778 s on 16 vCPUs (AMD EPYC)."]}